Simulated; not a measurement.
{"material": "amorphous Ga₀.₈Si₀.₂O₁.₁₆N₀.₂₉ on monolayer MoTe₂", "family": "amorphous insulators on monolayer channels", "design": {"channel": "MoTe2", "host": "Ga", "guest": "Si", "share": 0.2, "nitrogen": 0.2}, "what": "one cell of amorphous Ga₀.₈Si₀.₂O₁.₁₆N₀.₂₉", "formula": "Ga41N15O59Si10", "method": "Quenched from the melt with the learned potential PET-MAD, which also gave the vibrations, and relaxed with its cell in r²SCAN (our DFT code). The gap with vibrations is from one snapshot, so its difference from the gap at rest is noisy. A gap is at Γ. It passes over one filled level for every 20 anions, and up to as many empty ones that are spread over fewer than ten atoms. The optical permittivity is from r²SCAN in VASP.", "check_against_measurements": {"summary": "This method failed its check, against 20 barriers for holes by photoemission on MoS₂ and WS₂ of one or more layers. A change of insulator was 1.31 eV off (root mean square), where 0.5 was allowed and predicting no change gives 1.28. The values were 1.0 eV off, and the worst, one each of TiO₂ and ZnO, 2.5 eV. Three changes of channel on silica were 0.95 eV off, against 0.57. Six conduction edges by internal photoemission were from 0.4 eV too low to 1.4 eV too high. These figures are from before hydrogen was tethered to the anions in the melt. The channel's gap, which the barrier for electrons subtracts, is unchecked, as are the density, the permittivity and the bonds.", "properties": {}}, "caveats": ["By our own rule, a cell is partly crystallised if its cations' strongest Bragg peak is over half a perfect crystal's. Glassy ones have 0.15 to 0.4 of it, and some lie between.", "The hybrid's gaps of these glasses can miss those of real films by about 2 eV either way. Silica's is 9.9 eV against a measured 8.9 (Afanas'ev and Stesmans, 2000)."], "quench_ps": 14.1, "partly_crystallised": false, "density_g_cm3": 4.403, "optical_permittivity_zz": 3.427, "gap_ev": {"r2scan": 2.452, "hse06": 3.439, "dielectric_dependent_pbe0": 4.548, "dielectric_dependent_pbe0_with_vibrations": 4.277}, "cations": {"Ga": {"anions_around": 4.268, "median_bond_angstrom": 1.912}, "Si": {"anions_around": 4.0, "median_bond_angstrom": 1.641}}, "largest_force_left_ev_angstrom": 0.035, "structure_from_learned_potential": {"lattice_angstrom": [[11.805, 0.0, 0.0], [0.0, 11.805, 0.0], [0.0, 0.0, 11.805]], "sites_fractional": [["Ga", 0.4992, 0.3158, 0.4558], ["O", 0.6275, 0.5942, 0.5693], ["O", 0.7099, 0.1672, 0.8642], ["O", 0.2237, 0.9167, 0.2736], ["Ga", 0.1262, 0.5832, 0.6318], ["N", 0.3866, 0.6705, 0.4915], ["O", 0.7101, 0.6276, 0.9189], ["Ga", 0.3254, 0.3306, 0.6857], ["Si", 0.7497, 0.7545, 0.8755], ["Si", 0.603, 0.9611, 0.2525], ["Ga", 0.8375, 0.3952, 0.1152], ["O", 0.8044, 0.2861, 0.0049], ["O", 0.6012, 0.7068, 0.1194], ["Ga", 0.6867, 0.507, 0.3365], ["N", 0.8327, 0.4192, 0.7896], ["Ga", 0.2087, 0.3902, 0.97], ["O", 0.524, 0.8081, 0.6611], ["N", 0.0168, 0.7881, 0.12], ["O", 0.3919, 0.0658, 0.9836], ["O", 0.2871, 0.6391, 0.8698], ["N", 0.9922, 0.9137, 0.6909], ["Ga", 0.8841, 0.3663, 0.3792], ["O", 0.0036, 0.5592, 0.2223], ["Si", 0.095, 0.7071, 0.4212], ["O", 0.08, 0.3728, 0.872], ["Ga", 0.2106, 0.0572, 0.2205], ["O", 0.9987, 0.5261, 0.697], ["O", 0.8727, 0.0775, 0.4833], ["Ga", 0.9087, 0.8191, 0.2351], ["O", 0.1409, 0.7346, 0.6951], ["Ga", 0.2972, 0.9343, 0.9609], ["Ga", 0.8458, 0.8717, 0.6692], ["O", 0.4741, 0.1725, 0.4954], ["Ga", 0.101, 0.1065, 0.9811], ["Ga", 0.8482, 0.1888, 0.5952], ["O", 0.4346, 0.4016, 0.5721], ["Ga", 0.1727, 0.8062, 0.1847], ["Ga", 0.6609, 0.7358, 0.6107], ["O", 0.5883, 0.9607, 0.1174], ["O", 0.8169, 0.6915, 0.228], ["Ga", 0.252, 0.0593, 0.7245], ["Ga", 0.9709, 0.4909, 0.8645], ["Ga", 0.4099, 0.1874, 0.0774], ["O", 0.9189, 0.9169, 0.3507], ["O", 0.8613, 0.8025, 0.9318], ["Ga", 0.0192, 0.6176, 0.0624], ["O", 0.1065, 0.5868, 0.4824], ["Ga", 0.6123, 0.5492, 0.0597], ["O", 0.2861, 0.4986, 0.2853], ["Ga", 0.9957, 0.8692, 0.9801], ["O", 0.7707, 0.8301, 0.5373], ["O", 0.4959, 0.2406, 0.9154], ["N", 0.8926, 0.324, 0.5275], ["O", 0.5787, 0.8323, 0.3045], ["Si", 0.3385, 0.5454, 0.7813], ["O", 0.2078, 0.9525, 0.6259], ["Ga", 0.0892, 0.2591, 0.7552], ["O", 0.3529, 0.9629, 0.8036], ["Ga", 0.3627, 0.6804, 0.0186], ["O", 0.7319, 0.9881, 0.2865], ["O", 0.1797, 0.3046, 0.6419], ["O", 0.1434, 0.8638, 0.9036], ["Ga", 0.9731, 0.0575, 0.3644], ["O", 0.3206, 0.1668, 0.211], ["Ga", 0.559, 0.8394, 0.0334], ["N", 0.9351, 0.1941, 0.7403], ["Ga", 0.1554, 0.7201, 0.8543], ["Ga", 0.4229, 0.8151, 0.5316], ["O", 0.5735, 0.6078, 0.3282], ["O", 0.1835, 0.7014, 0.3151], ["O", 0.4091, 0.9586, 0.4958], ["O", 0.1479, 0.3394, 0.2502], ["N", 0.1378, 0.1173, 0.8226], ["O", 0.642, 0.3564, 0.3864], ["O", 0.7667, 0.7442, 0.7364], ["N", 0.9188, 0.3163, 0.2334], ["O", 0.6378, 0.8349, 0.895], ["N", 0.4199, 0.8215, 0.9572], ["O", 0.0356, 0.634, 0.9022], ["O", 0.1008, 0.8162, 0.5007], ["O", 0.454, 0.5563, 0.0263], ["Si", 0.0458, 0.2511, 0.2041], ["Ga", 0.4435, 0.1162, 0.8402], ["N", 0.3355, 0.3372, 0.0628], ["Si", 0.1099, 0.8595, 0.6312], ["Ga", 0.8392, 0.2618, 0.8509], ["Ga", 0.3121, 0.3338, 0.2265], ["O", 0.5612, 0.0279, 0.7788], ["O", 0.4073, 0.7086, 0.2259], ["O", 0.4638, 0.5783, 0.74], ["Si", 0.508, 0.0471, 0.4555], ["Si", 0.5428, 0.7128, 0.2487], ["O", 0.2622, 0.5324, 0.6687], ["O", 0.9682, 0.7118, 0.3689], ["O", 0.3608, 0.1758, 0.7195], ["O", 0.1904, 0.0077, 0.0634], ["O", 0.2244, 0.7176, 0.0712], ["O", 0.6277, 0.0019, 0.5036], ["O", 0.9076, 0.5047, 0.0188], ["O", 0.5677, 0.2242, 0.1212], ["O", 0.7821, 0.988, 0.7503], ["Ga", 0.7051, 0.4878, 0.8484], ["Ga", 0.9876, 0.0428, 0.7848], ["O", 0.7026, 0.1712, 0.6477], ["N", 0.6081, 0.4217, 0.9476], ["Ga", 0.4923, 0.8718, 0.8042], ["N", 0.6874, 0.4536, 0.1748], ["Ga", 0.6421, 0.2617, 0.9814], ["O", 0.5154, 0.0456, 0.3154], ["Ga", 0.8931, 0.4296, 0.6378], ["Ga", 0.1477, 0.496, 0.2205], ["Ga", 0.7625, 0.9612, 0.4381], ["Ga", 0.4447, 0.4012, 0.9513], ["N", 0.3289, 0.4122, 0.8384], ["N", 0.8357, 0.5173, 0.3846], ["O", 0.9682, 0.0204, 0.947], ["O", 0.1443, 0.5036, 0.0638], ["O", 0.4479, 0.3419, 0.3048], ["Ga", 0.3334, 0.636, 0.3451], ["N", 0.0711, 0.1263, 0.2723], ["Si", 0.9001, 0.6107, 0.3027], ["O", 0.0734, 0.233, 0.0682], ["Ga", 0.4722, 0.5637, 0.5818], ["Ga", 0.5884, 0.332, 0.2314], ["Si", 0.6863, 0.0849, 0.7524]]}, "structure_after_r2scan": {"lattice_angstrom": [[11.897, -0.002, 0.569], [-0.002, 11.672, -0.105], [0.569, -0.105, 11.689]], "sites_fractional": [["Ga", 0.5044, 0.3072, 0.4553], ["O", 0.6502, 0.566, 0.6516], ["O", 0.7027, 0.1762, 0.8474], ["O", 0.1533, 0.9446, 0.2869], ["Ga", 0.1409, 0.5826, 0.6203], ["N", 0.4212, 0.6521, 0.515], ["O", 0.7039, 0.6264, 0.9145], ["Ga", 0.33, 0.3233, 0.6958], ["Si", 0.7552, 0.7535, 0.8802], ["Si", 0.624, 0.9451, 0.245], ["Ga", 0.8243, 0.3933, 0.1046], ["O", 0.7909, 0.2905, 0.9904], ["O", 0.5797, 0.7049, 0.1187], ["Ga", 0.6823, 0.5124, 0.3115], ["N", 0.8283, 0.4299, 0.7771], ["Ga", 0.1881, 0.3848, 0.9853], ["O", 0.5518, 0.7965, 0.6602], ["N", 0.0, 0.7889, 0.1128], ["O", 0.3977, 0.056, 0.9949], ["O", 0.2667, 0.6451, 0.8812], ["N", 0.0015, 0.9153, 0.6977], ["Ga", 0.8477, 0.3573, 0.3741], ["O", 0.9864, 0.5646, 0.2309], ["Si", 0.0956, 0.7099, 0.4184], ["O", 0.0691, 0.3815, 0.8681], ["Ga", 0.1953, 0.0799, 0.2105], ["O", 0.0068, 0.5236, 0.6704], ["O", 0.9039, 0.052, 0.4854], ["Ga", 0.8729, 0.8287, 0.2187], ["O", 0.1486, 0.7374, 0.6813], ["Ga", 0.2997, 0.9261, 0.9733], ["Ga", 0.8617, 0.8722, 0.666], ["O", 0.4989, 0.1638, 0.5045], ["Ga", 0.0945, 0.114, 0.9792], ["Ga", 0.8697, 0.1795, 0.5829], ["O", 0.4506, 0.3929, 0.5872], ["Ga", 0.1377, 0.8234, 0.1849], ["Ga", 0.6904, 0.7185, 0.6318], ["O", 0.6014, 0.9517, 0.1137], ["O", 0.8104, 0.6975, 0.2763], ["Ga", 0.2567, 0.0539, 0.7275], ["Ga", 0.9583, 0.4955, 0.8551], ["Ga", 0.4036, 0.1925, 0.0757], ["O", 0.9322, 0.8868, 0.3483], ["O", 0.8519, 0.8029, 0.95], ["Ga", 0.0034, 0.6163, 0.0642], ["O", 0.1812, 0.6179, 0.4708], ["Ga", 0.6014, 0.5496, 0.0422], ["O", 0.2782, 0.5001, 0.2929], ["Ga", 0.9864, 0.8741, 0.9759], ["O", 0.7894, 0.8134, 0.5424], ["O", 0.4835, 0.2399, 0.9128], ["N", 0.9005, 0.318, 0.5103], ["O", 0.5768, 0.8265, 0.307], ["Si", 0.3214, 0.5425, 0.7953], ["O", 0.2203, 0.9541, 0.618], ["Ga", 0.0913, 0.2662, 0.7511], ["O", 0.3519, 0.9612, 0.807], ["Ga", 0.3554, 0.6895, 0.0054], ["O", 0.76, 0.9417, 0.26], ["O", 0.1958, 0.3042, 0.6365], ["O", 0.1342, 0.8665, 0.9006], ["Ga", 0.012, 0.0219, 0.3552], ["O", 0.3166, 0.1709, 0.2227], ["Ga", 0.5562, 0.8381, 0.027], ["N", 0.9418, 0.1968, 0.7301], ["Ga", 0.1426, 0.7256, 0.8399], ["Ga", 0.4624, 0.801, 0.5317], ["O", 0.5582, 0.5992, 0.3233], ["O", 0.1467, 0.7021, 0.2857], ["O", 0.4431, 0.9458, 0.4999], ["O", 0.1279, 0.3593, 0.2496], ["N", 0.1351, 0.1241, 0.8192], ["O", 0.6423, 0.3477, 0.3681], ["O", 0.7964, 0.7376, 0.7421], ["N", 0.8972, 0.3205, 0.2214], ["O", 0.6477, 0.8393, 0.8876], ["N", 0.4328, 0.8197, 0.9423], ["O", 0.0258, 0.6357, 0.8948], ["O", 0.0995, 0.8269, 0.492], ["O", 0.4362, 0.5624, 0.0295], ["Si", 0.0315, 0.269, 0.2027], ["Ga", 0.4402, 0.1088, 0.8421], ["N", 0.3234, 0.34, 0.0708], ["Si", 0.1191, 0.8647, 0.6238], ["Ga", 0.8331, 0.2726, 0.8343], ["Ga", 0.3011, 0.3425, 0.2375], ["O", 0.5647, 0.0258, 0.7694], ["O", 0.3893, 0.7159, 0.2742], ["O", 0.4514, 0.5764, 0.7651], ["Si", 0.5401, 0.0397, 0.458], ["Si", 0.5247, 0.7103, 0.2554], ["O", 0.2623, 0.5331, 0.6788], ["O", 0.9695, 0.6584, 0.4344], ["O", 0.3652, 0.171, 0.7244], ["O", 0.1825, 0.0209, 0.06], ["O", 0.2579, 0.7984, 0.08], ["O", 0.658, 0.9898, 0.4938], ["O", 0.9005, 0.5076, 0.018], ["O", 0.5566, 0.2299, 0.1108], ["O", 0.7854, 0.9878, 0.7456], ["Ga", 0.6817, 0.5022, 0.8045], ["Ga", 0.9897, 0.0505, 0.7867], ["O", 0.7178, 0.164, 0.6308], ["N", 0.593, 0.4282, 0.9244], ["Ga", 0.5047, 0.8714, 0.7995], ["N", 0.6728, 0.4563, 0.1568], ["Ga", 0.6299, 0.2727, 0.9656], ["O", 0.5608, 0.049, 0.3169], ["Ga", 0.8967, 0.4288, 0.6217], ["Ga", 0.1419, 0.522, 0.2287], ["Ga", 0.795, 0.9401, 0.4356], ["Ga", 0.43, 0.4052, 0.951], ["N", 0.3123, 0.4079, 0.8488], ["N", 0.8044, 0.5118, 0.3959], ["O", 0.9618, 0.0291, 0.953], ["O", 0.1446, 0.5282, 0.068], ["O", 0.4374, 0.3417, 0.3171], ["Ga", 0.3411, 0.6104, 0.3854], ["N", 0.0528, 0.1419, 0.2619], ["Si", 0.8921, 0.6095, 0.3354], ["O", 0.0814, 0.2554, 0.0609], ["Ga", 0.4892, 0.5502, 0.6115], ["Ga", 0.5759, 0.3341, 0.2243], ["Si", 0.6907, 0.0848, 0.7406]]}, "run_times": ["r²SCAN and HSE06 on the channel in our DFT code, 2 runs (3 to 12 atoms): 17 to 235 s each on 16 vCPUs (AMD EPYC, Intel Xeon).", "melt, quench and vibrations of the glass with PET-MAD, 6 runs (125 atoms): 1,916 to 2,799 s each on 4 vCPUs (AMD EPYC).", "r²SCAN relaxation of the glass in our DFT code, 6 runs (125 atoms): 270 to 774 s each on 16 vCPUs (AMD EPYC, Intel Xeon).", "levels of the glass in our DFT code, once with HSE06 and twice with dielectric-dependent PBE0, 6 runs (125 atoms): 382 to 780 s each on 16 vCPUs (AMD EPYC).", "melt and quench of the film with PET-MAD, 16 runs (183 atoms): 1,636 to 3,829 s each on 4 vCPUs (AMD EPYC, Intel Xeon).", "relaxation of the sheet on the film with PET-MAD and D3, 16 runs (219 atoms): 461 to 968 s each on 4 vCPUs (AMD EPYC, Intel Xeon).", "r²SCAN+rVV10 relaxation of the stack in our DFT code, 16 runs (219 atoms): 124 to 299 s each on 16 vCPUs (AMD EPYC, Intel Xeon)."]}